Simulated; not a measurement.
{"formula": "Li6Zr6HCl18", "space_group": "P1", "property": "surface energy and band edges", "of": {"face": "(2 -1 2)", "terminations": ["5 Cl (out of Li5Zr5HCl16), with Li (out of LiCl2) at 0.19 Å, Zr at 0.34 Å, Li5Zr4HCl12 (out of Li5Zr5HCl16) at 2.55 Å and LiCl2 at 2.77 Å beneath it as cut", "ZrCl4 (out of Li5Zr5HCl16), with 2 Cl (out of LiCl2) at 2.31 Å, Li5Zr5HCl11 (out of Li5Zr5HCl16) at 2.55 Å and Zr at 4.73 Å beneath it as cut"]}, "method": {"name": "r²SCAN on a slab", "program": "dft"}, "notes": ["The cut isn't flat, but goes round some atoms.", "The cut breaks 9.8 Li–Cl (2.50 to 2.85 Å) and 2.0 Zr–Cl (2.69 to 2.72 Å) bonds per nm², for the two new faces together.", "The slab's two sides differ, so its energy and stress are their means, and any pair of numbers is in the order of the terminations.", "The slab is bare and stoichiometric. A learned potential (PET-OMat) chose its cut and starting positions, from which r²SCAN relaxed it, with its middle held.", "The remaining notes are on the crystal's structure and ground state.", "r²SCAN can choose the wrong magnetic order, or give one to a crystal that really has none."], "caution": "Some of these results are doubtful; see the notes after them.", "structure": {"cell": {"a": 8.899, "b": 9.686, "c": 9.702, "alpha": 110.86, "beta": 107.85, "gamma": 107.77}, "sites": [["Li", "1a", 0, 0, 0], ["Li", "1a", 0.0671, 0.5179, 0.693], ["Li", "1a", 0.2531, 0.372, 0.4439], ["Li", "1a", 0.3321, 0.8987, 0.1466], ["Li", "1a", 0.4472, 0.822, 0.5247], ["Li", "1a", 0.8816, 0.0698, 0.626], ["Zr", "1a", 0.4097, 0.3533, 0.8415], ["Zr", "1a", 0.504, 0.3111, 0.1606], ["Zr", "1a", 0.641, 0.6765, 0.2137], ["Zr", "1a", 0.688, 0.2208, 0.9347], ["Zr", "1a", 0.8284, 0.5843, 0.9829], ["Zr", "1a", 0.9142, 0.5366, 0.2982], ["H", "1a", 0.6702, 0.4378, 0.0778], ["Cl", "1a", 0.0349, 0.7494, 0.8838], ["Cl", "1a", 0.1045, 0.2546, 0.5785], ["Cl", "1a", 0.136, 0.7068, 0.2302], ["Cl", "1a", 0.1928, 0.1841, 0.9122], ["Cl", "1a", 0.2226, 0.635, 0.5644], ["Cl", "1a", 0.2945, 0.1443, 0.2615], ["Cl", "1a", 0.3541, 0.6056, 0.9695], ["Cl", "1a", 0.4063, 0.0852, 0.6575], ["Cl", "1a", 0.4552, 0.5494, 0.3347], ["Cl", "1a", 0.5064, 0.0332, 0.0178], ["Cl", "1a", 0.5617, 0.5028, 0.7143], ["Cl", "1a", 0.5986, 0.9395, 0.3773], ["Cl", "1a", 0.7314, 0.9541, 0.7703], ["Cl", "1a", 0.7666, 0.3929, 0.4319], ["Cl", "1a", 0.8192, 0.8592, 0.1245], ["Cl", "1a", 0.8765, 0.3454, 0.8122], ["Cl", "1a", 0.9206, 0.8065, 0.4879], ["Cl", "1a", 0.9765, 0.2883, 0.1739]], "relaxed_in": "r²SCAN", "starting_structure": "a calculated one from the Materials Project", "slab": {"atoms": 186, "thickness_A": 15.5, "surface_cell": {"a": 15.04, "b": 18.32, "gamma": 67.3}}}, "values": {"mean_surface_energy_J_per_m2": null, "ionisation_energy_eV": null, "electron_affinity_eV": null}, "ground_state": {"method": "r²SCAN", "program": "dft", "energy_above_hull_meV_per_atom": 8, "magnetic_order": "ferromagnetic", "kind_of_order_is_decided_in_this_method": false}, "notes_on_the_results": {"notes": ["More than 3.5 Å below the face, neighbouring atoms move 0.5 Å against each other as the slab relaxes, so it may no longer be a piece of this crystal. So its figures are unreliable, and none is given as a value.", "The remaining notes are on the crystal's structure and ground state.", "The crystal's relaxation began in space group R-3 with 31 atoms in the primitive cell, and didn't keep that symmetry.", "In r²SCAN, a gap as narrow as this crystal's is often half the real one, or less."], "on_the_method": {"known_error": "None applies, since it gives no value."}}, "run_times": {"this_property": ["The learned potential PET-OMat, first guess at the structure, which DFT may not use (31 atoms): 10 s on 4 vCPUs (AMD EPYC).", "The learned potential PET-OMat, screening and relaxations of candidate slabs, 8 runs: from 11 s (at most 96 atoms) to 6.7 min (at most 200 atoms, 12 faces) on 16 vCPUs (AMD EPYC), summing to 21 min.", "r²SCAN single point, 25 runs (spin-polarised): from 51 s (31 atoms, 52 k-points) to 15 min (124 atoms, 12 k-points, cell with vacuum) on 16 vCPUs, summing to 2.6 h.", "r²SCAN single point, 5 runs (186 atoms, 12 k-points, spin-polarised, cell with vacuum): 14 to 31 min each on 32 vCPUs (Intel Xeon), summing to 1.8 h.", "r²SCAN relaxation in a fixed cell, 6 runs (124 atoms, 4 k-points, spin-polarised, cell with vacuum): from 11 min (12 steps) to 22 min (13 steps) on 16 vCPUs (AMD EPYC), summing to 96 min.", "r²SCAN relaxation in a fixed cell, 7 runs (spin-polarised, cell with vacuum): from 11 min (186 atoms, 4 k-points, 8 steps) to 18 min (186 atoms, 6 k-points, 8 steps) on 32 vCPUs, summing to 97 min.", "r²SCAN single point with band energies (186 atoms, 12 k-points, bands at 10 k-points, spin-polarised, cell with vacuum): 29 min on 32 vCPUs (Intel Xeon).", "r²SCAN single point with band energies, 7 runs (spin-polarised): from 28 s (31 atoms, 18 k-points, bands at 1 k-point) to 18 min (186 atoms, 4 k-points, bands at 10 k-points, cell with vacuum) on 16 vCPUs (AMD EPYC), summing to 83 min.", "HSE06 single point with band energies (31 atoms, 18 k-points, bands at 3 k-points, spin-polarised): 1.8 min on 32 vCPUs (AMD EPYC).", "Together these used 219 vCPU-hours.", "These runs were for 8 cuts of its faces together."]}}